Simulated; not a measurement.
{"formula": "La5PSe4", "space_group": "I4/mmm", "property": "Bader charges", "method": {"name": "r²SCAN+rVV10, with Bader's analysis of the density", "program": "our DFT code", "known_error": "In our tests on over 100 crystals, our DFT code's and VASP's mean charges of an element differed by 0.01 e in the median, and by about 0.3 e at most, in perchlorates, where our DFT code's match a calculation with all the electrons."}, "notes": ["Sites are numbered by element in the order of the structure's list, and are given only where an element's atoms differ by 0.05 e or more.", "A Bader charge is not an oxidation state: in a salt it's usually smaller, and in an alloy it also counts how the atoms share the space.", "Our own script averages the atoms' charges, and gives any maximum of the density on a bond between two like atoms of a non-metal or metalloid to those atoms.", "Electrons between the atoms, as in an electride, count as an atom's unless the density has a maximum there."], "structure": {"cell": {"a": 4.293, "c": 30.365}, "sites": [["La", "2a", 0, 0, 0], ["La", "4e", 0, 0, 0.2014], ["La", "4e", 0, 0, 0.4033], ["P", "2b", 0, 0, 0.5], ["Se", "4e", 0, 0, 0.1006], ["Se", "4e", 0, 0, 0.3016]], "relaxed_in": "r²SCAN+rVV10", "starting_structure": "a calculated one from the Alexandria database"}, "values": {"mean_charges_e": {"La": 1.58, "P": -1.85, "Se": -1.51}, "charges_of_unlike_sites_e": {"La1": 1.62, "La2": 1.54, "La3": 1.59, "Se1": -1.48, "Se2": -1.53}, "mean_basin_volumes_Å3": {"La": 23.2, "P": 33.0, "Se": 32.7}}, "ground_state": {"method": "r²SCAN+rVV10", "program": "our DFT code", "energy_above_hull_meV_per_atom": 15, "magnetic_order": "none"}, "run_times": {"this_property": ["Our DFT code, r²SCAN+rVV10 single point with Bader charges (10 atoms, 324 k-points): 40 s on 4 vCPUs (AMD EPYC)."]}}